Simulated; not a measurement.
{"formula": "BaCa2PdO5", "space_group": "Immm", "property": "optical response and colour of a metal", "method": {"name": "r²SCAN", "program": "dft", "known_error": "In our tests on 21 metals, its reflectance near 633 nm missed the measured one by 4 percentage points in the median, but by 19 to 28 in copper, TiN and AuAl₂, and in an earlier test by 38 in VN."}, "notes": ["The spectrum is that of independent particles, without local fields or spin–orbit coupling. The free electrons' damping isn't calculated, but taken as 0.1 eV. The transitions between bands are smeared by 0.1 eV, and their lifetimes, which would smooth peaks and dips, are left out.", "A reflectance is a flat surface's at normal incidence, and the colour is that of its mirror reflection in daylight. They and ε are means over polarisations. The film is free-standing and has that mean ε, and the sunlight is AM1.5G. The sphere is far smaller than the wavelength, and a value for a range is a mean over photon energy. The dip is the lowest clear local minimum from 390 to 750 nm, and its place is only rough."], "caution": "Some of these results are doubtful; see the notes after them.", "values": {"unscreened_plasma_energy_of_free_electrons_eV": null, "polarisation_of_plasmon_and_onset": "none, as they are those of the mean ε", "lowest_plasmon_eV": null, "interband_onset_eV": 1.1, "reflectance_percent": {"450 nm": 21, "550 nm": 15, "633 nm": 19, "650 nm": 21}, "permittivity_at_633_nm": {"ε1": 4.4, "ε2": 1.3}, "dip_in_reflectance": {"wavelength_nm": 570, "reflectance_percent": 15}, "interband_ε2": {"0.5 eV": 0.03, "0.75 eV": 0.73, "1 eV": 0.67, "1.25 eV": 1.6, "1.5 eV": 5.8, "2 eV": 1.2, "3 eV": 2.4, "5 eV": 5.8}, "colour_CIELAB": {"L*": 47, "a*": 5, "b*": -8, "C*": 10}, "sunlight_absorbed_by_an_opaque_piece_percent": 79, "daylight_through_a_10_nm_film_percent": 85, "width_of_hyperbolic_range_eV": 0.0, "absorption_of_a_small_sphere_in_water_um2_per_um3": {"400 to 700 nm": 5.9, "700 to 1350 nm": 3.1}, "mean_interband_ε2_from_800_to_2500_nm": 1.6}, "structure": {"cell": {"a": 3.893, "b": 5.786, "c": 11.12}, "sites": [["Ba", "2a", 0, 0, 0], ["Ca", "4j", 0.5, 0, 0.2891], ["Pd", "2c", 0.5, 0.5, 0], ["O", "2d", 0.5, 0, 0.5], ["O", "8l", 0, 0.2345, 0.3646]], "relaxed_in": "r²SCAN", "starting_structure": "a calculated one, made by putting other elements into a structure from the Materials Project or the Crystallography Open Database and relaxing it with the learned potential PET-OMat"}, "ground_state": {"method": "r²SCAN", "program": "dft", "energy_above_hull_meV_per_atom": 37, "magnetic_order": "none"}, "notes_on_the_results": {"notes": ["In this method it is a semimetal, whose few free carriers depend on how the Fermi level is smeared. Their plasma energy comes out about 0.4 eV (0.7 along a, 0.2 along b and 0.2 along c), which is too rough to count as a value, and the plasmon gets none either.", "Up to 8 eV, the mean ε₂ of the transitions between bands has 5 peaks, of which the lowest in energy and the most prominent are 6.0 at 1.5 eV, 6.2 at 4.1 eV, 6.4 at 4.9 eV and 2.9 at 6.5 eV. It first reaches 1 at 1.10 eV.", "At 633 nm, depending on the polarisation, it reflects 18% along a, 18% along b and 20% along c, a contrast of 3 points by the unrounded values.", "Between 0.5 and 5 eV, a small sphere of it in water absorbs with its most prominent peak at 1.82 eV, where its cross-section for each volume is 13 μm² per μm³ and ε is −1.2 + 3.9i for the polarisation that absorbs most. By 5 eV that cross-section has risen further, to 36. The sphere's plasmon needs ε₁ near −3.5 and a small ε₂.", "From 5.04 eV to 5.73 eV, ε₁ is negative for one polarisation and positive for another, and that is the widest of several such stretches. But to count as hyperbolic it has to be larger in size than ε₂ in both, and no such range is 0.05 eV wide. Within that stretch it comes nearest at 5.36 eV, where ε is 2.9 + 2.0i along a, 2.3 + 7.4i along b and −1.2 + 4.4i along c.", "The remaining notes are on the crystal's structure and ground state.", "The ground state's bands, in r²SCAN, touch or overlap only slightly, and that functional can close a real gap."]}, "run_times": {"this_property": ["r²SCAN single point with independent-particle optics (9 atoms, 480 k-points, 60 empty bands): 21 min on 4 vCPUs (AMD EPYC)."]}}